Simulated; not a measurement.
{"formula": "VO2", "space_group": "Pmma", "property": "core-level shift in X-ray photoemission", "of": {"line": "V 2p", "reference": "vanadium, in space group 229"}, "method": {"name": "r²SCAN without a U or spin–orbit coupling, with a core electron lifted to the Fermi level on one atom in a supercell of 96 atoms, and the valence electrons relaxed (ΔSCF). Our own script subtracts the reference crystal's result", "program": "VASP 6.6.1", "known_error": "Our only tests on magnets were ten lines of Fe, Co, Ni, NiO, Co₃Sn₂S₂, CuBi₂O₄ and VN (to which r²SCAN gives moments), of which divalent Cu's lay 1.5 eV below the measured one, and the others from 0.7 below to 0.4 above, while in ionic oxides without moments most lines were about 1 eV too high."}, "notes": ["A positive shift is a higher binding energy than the reference's. The initial-state part is from the level's depth in the ground state, and the screening part is positive where the hole is screened less well than in the reference. Satellites, vibrations and surfaces are left out.", "The level's depth is from the crystal's own cell, and the screening part from two runs of the supercell with the same settings, with the hole and without. There the hole's atom is a species of its own, and the others may have softer PAW files.", "The reference was calculated at its measured structure.", "The remaining notes are on the crystal's structure and ground state.", "r²SCAN+U can choose the wrong magnetic order, or give one to a crystal that really has none.", "A U can give moments to a compound with one d electron that really has none, as it does the metal SrVO₃, and VO₂, whose ions really pair."], "caution": "Some of these results are doubtful; see the notes after them.", "structure": {"cell": {"a": 6.251, "b": 2.984, "c": 6.343}, "sites": [["V", "2e", 0.25, 0, 0.2241], ["V", "2f", 0.25, 0.5, 0.7272], ["O", "2e", 0.25, 0, 0.542], ["O", "2e", 0.25, 0, 0.9459], ["O", "4j", 0.0479, 0.5, 0.2467]], "relaxed_in": "r²SCAN+U (U = 1 eV on V)", "starting_structure": "a calculated one from the Materials Project"}, "values": {"binding_energy_shift_eV": null, "counted_from": "the Fermi level", "reference_counted_from": "the Fermi level"}, "ground_state": {"method": "r²SCAN+U", "program": "our DFT code", "energy_above_hull_meV_per_atom": 8, "magnetic_order": "ferromagnetic"}, "notes_on_the_results": {"notes": ["Without any hole, VASP's electrons ended with other moments or a much narrower gap, and so not in the crystal's own state. These numbers are that other state's, and aren't counted as this crystal's values.", "These are the figures that aren't counted. V1: 513.28 eV, which is 1.18 higher than in vanadium: +1.66 from the level's depth in the ground state, and −0.47 from the screening of the hole. V2: 513.03 eV, which is 0.93 higher than in vanadium: +1.80 from the level's depth in the ground state, and −0.87 from the screening of the hole.", "The spins were started in the crystal's ferromagnetic order, but without its U. The reference, vanadium, is calculated with no moments allowed, so any shift includes what the moments themselves do. The calculated moment on V, if it is real, would split the line into a multiplet. That is left out, since the level is averaged over both spins, so a spectrum's tallest peak may lie elsewhere. The hole changes its atom's valence moment from 0.7 to 2.0 μB at V1 and from 0.8 to 2.2 μB at V2. A real line then has satellites, and this is the energy of its best screened part.", "Its ground state has a gap, but any that it has in VASP's r²SCAN is too narrow to be told from none on this mesh, so it is treated as a metal.", "The remaining notes are on the crystal's structure and ground state.", "The crystal's relaxation began in space group P4_2/mnm with 6 atoms in the primitive cell, and didn't keep that symmetry.", "The crystal lies 8 meV per atom above another structure of this formula, one from our own calculations in space group P2_1/c."]}, "run_times": {"this_property": ["VASP, r²SCAN ground state with its core levels, 2 runs: 14 s (1 atom, 25×25×25 k-mesh) and 68 min (24 atoms, 256 k-points, spin-polarised) on 16 vCPUs (AMD EPYC).", "VASP, r²SCAN ΔSCF core-level binding energy from a ground state and a core-hole run, 3 runs: from 2.9 min (27 atoms, 4×4×4 k-mesh) to 2.8 h (96 atoms, 32 k-points, spin-polarised) on 16 vCPUs (AMD EPYC), summing to 4.6 h.", "Together these used 91 vCPU-hours.", "Its runs, timed or not, include those on its reference."]}}